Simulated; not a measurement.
{"formula": "YRh2B2C", "space_group": "I4/mmm", "property": "phonon-limited electrical resistivity", "method": {"name": "Harmonic phonons and their coupling to the electrons by linear response in r²SCAN, without spin–orbit coupling, and then the Boltzmann equation, whose result our own script scales to the converged plasma energy", "program": "dft", "known_error": "In our tests it gave 0.35 to 1.6 times the measured resistivities of 37 compounds, and typically 0.85 times."}, "notes": ["The mesh of phonons stands for a supercell 11 Å wide. The electrons' smearing of 0.4 eV, with which the phonons were calculated, can hide a weak charge-density wave. For the sums over the Fermi surface, the phonons and their coupling were interpolated onto a much denser mesh.", "The resistivity that is given without an axis is the inverse of the conductivity's mean over directions, the mean free path is a mean too, and the plasma energy a root mean square.", "In our tests on 20 superconductors, λ in r²SCAN was typically 1.5 times the value inferred from experiment."], "caution": "Some of these results are doubtful; see the notes after them.", "values": {"resistivity_300K_microohm_cm": 18, "resistivity_by_axis_300K_microohm_cm": {"a": 17, "c": 21}, "resistivity_rise_300K_percent_per_K": 0.41, "resistivity_77K_microohm_cm": 2.3, "resistivity_of_8nm_wire_along_best_of_three_axes_300K_microohm_cm": 31, "current_weighted_mean_free_path_300K_nm": 8.2, "drude_lifetime_300K_fs": 12, "electronic_thermal_conductivity_by_wiedemann_franz_300K_W_per_m_K": 40, "plasma_energy_eV": 4.7, "plasma_energy_by_axis_eV": {"a": 4.8, "c": 4.4}, "root_mean_square_fermi_speed_1e6_m_per_s": 0.55, "states_of_both_spins_at_fermi_level_per_eV_per_atom": 0.34, "electron_phonon_coupling_lambda": 0.39, "transport_electron_phonon_coupling": 0.41, "phonon_energy_below_which_half_of_the_transport_coupling_lies_meV": 20, "phonon_energy_below_which_half_of_the_resistivity_at_77K_lies_meV": 15}, "structure": {"cell": {"a": 3.766, "c": 10.359}, "sites": [["Y", "2a", 0, 0, 0], ["Rh", "4d", 0, 0.5, 0.25], ["B", "4e", 0, 0, 0.3557], ["C", "2b", 0, 0, 0.5]], "relaxed_in": "r²SCAN", "starting_structure": "a calculated one from the Materials Project"}, "ground_state": {"method": "r²SCAN", "program": "dft", "energy_above_hull_meV_per_atom": 0, "magnetic_order": "none"}, "notes_on_the_results": {"notes": ["In μΩ cm, the resistivity is 1207 times the transport coupling, λ_tr, over the square of the plasma energy in eV, times 0.87 for how fully 300 K excites the phonons, and times 0.94 for the rest: the current favours the states that scatter least, and the bands change within kT of the Fermi level. The rise with temperature and the value at 77 K are by Ziman's formula, which at 77 K lay 10 to 80% above the full Boltzmann equation in our tests.", "The wire is a square one along a, the best of three directions at right angles, whose walls scatter every electron diffusely. Wires in other directions may differ: in our two tests on cubic metals, they gave up to 7% more in NiAl, and about twice as much in ReO₃.", "The mean free path isn't scaled to the converged plasma energy, and its convergence with the mesh for the Fermi surface wasn't checked. With an eighth of the points on the mesh for the Fermi surface, the resistivity comes out 1% lower, and the wire's differs by 1%. The full mesh's density of states is within 3% of the converged one. The phonons' own mesh wasn't refined. The phonons were calculated directly at none of the wavevectors that would double the primitive cell, so an instability there could be missed."]}, "run_times": {"this_property": ["r²SCAN single point, 2 runs (6 atoms): 4 s (147 k-points) and 5 s (1,200 k-points) on 4 vCPUs (AMD EPYC).", "r²SCAN relaxation (6 atoms, 512 k-points, 4 steps): 8 s on 4 vCPUs (AMD EPYC).", "r²SCAN DFPT electron–phonon coupling with its ground state, Boltzmann resistivity and Eliashberg equations (6 atoms, 9×9×9 k-mesh, 3×3×3 q-mesh, 22×22×22 fine k- and q-mesh): 14 min on 60 vCPUs (AMD EPYC).", "Together these used 14 vCPU-hours."]}}